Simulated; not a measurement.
{"formula": "MnS", "space_group": "Fm-3m", "property": "magnetic ordering temperature, exchange couplings and magnons", "method": {"name": "r²SCAN linear response, with a classical Monte Carlo", "program": "The DFT code and UppASD 6.0.2"}, "notes": ["The spins are turned slightly, with all the electrons free to relax, and the energy is mapped on E = −Σ J e·e over pairs of unit vectors, so a positive J favours parallel spins.", "The magnons are from linear spin-wave theory without anisotropy.", "The Curie–Weiss temperature is much rougher than an ordering temperature, and can have the wrong sign where couplings compete.", "A coupling's neighbours are the number of such pairs that an atom of its first site has, on average.", "With the same couplings, quantum spins S would have mean-field and Curie–Weiss temperatures (S + 1)/S times as large as these classical ones.", "The remaining notes are on the crystal's structure and ground state.", "A real form can lie above another if it is made at high pressure or temperature. DFT can also misrank two forms, as r²SCAN puts rutile above anatase, and hcp Co above bcc.", "The competing phase MnS in space group F-43m has its ions in tetrahedra, and isn't the usual form, which is rock salt.", "r²SCAN can choose the wrong magnetic order, or give one to a crystal that really has none."], "caution": "The crystal's structure or ground state is in some doubt; see the notes after the results.", "values": {"neel_temperature_K": 176, "mean_field_temperature_K": 248, "curie_weiss_temperature_K": -453, "model_keeps_the_order": true, "magnon_bandwidth_meV": 31, "fastest_magnon_speed_km_per_s": 14, "mean_spins_with_what_they_induce_μB": {"Mn": 4.82}, "chief_couplings": [{"pair": "Mn–Mn", "distance_Å": 3.65, "neighbours": 12, "spins": "half opposed", "J_meV": -2.4}, {"pair": "Mn–Mn", "distance_Å": 5.17, "neighbours": 6, "spins": "opposed", "J_meV": -11.6}, {"pair": "Mn–Mn", "distance_Å": 6.33, "neighbours": 12, "spins": "opposed", "J_meV": -0.29}, {"pair": "Mn–Mn", "distance_Å": 6.33, "neighbours": 12, "spins": "parallel", "J_meV": -0.16}, {"pair": "Mn–Mn", "distance_Å": 7.31, "neighbours": 12, "spins": "parallel", "J_meV": -0.5}, {"pair": "Mn–Mn", "distance_Å": 8.17, "neighbours": 24, "spins": "half opposed", "J_meV": -0.35}]}, "measured": ["The measured magnetic order is antiferromagnetic, with k = (1/2, 1/2, 1/2), at 20 K, by neutron diffraction, on a powder (Abramova et al., arXiv:1108.4537, 2011).", "The measured Néel temperature is 150 K, by neutron diffraction (Abramova et al., arXiv:1108.4537, 2011).", "The measured Weiss temperature is −465 K (quoted by Alanazi et al., ACS Omega, 2021).", "A real order can be non-collinear, or repeat over a longer distance than any of the few arrangements that are calculated.", "A measured Weiss temperature is the intercept of a fit, and depends on the range that is fitted and on the crystal field as well as on the exchange.", "Measured: Curie-Weiss temperature -528 K (fcc lattice of Mn ions).", "Measured: Curie-Weiss temperature -528 K (fcc Mn sublattice).", "Measured: Néel temperature 154 K (α, magnetic susceptibility).", "Measured: Néel temperature 160 K (fcc magnetic ion lattice)."], "structure": {"cell": {"a": 5.169}, "sites": [["Mn", "4a", 0, 0, 0], ["S", "4b", 0.5, 0.5, 0.5]], "relaxed_in": "r²SCAN", "starting_structure": "a measured one from the Crystallography Open Database"}, "ground_state": {"method": "r²SCAN", "program": "dft", "energy_above_hull_meV_per_atom": 45, "magnetic_order": "antiferromagnetic"}, "notes_on_the_results": {"notes": ["In this calculation it is an insulator.", "All of one atom's couplings add up to: Mn +63.6 meV. In such a sum each counts as positive where it favours this order. The model fades them out between 7 and 14 Å, and each sum is of the faded ones, though the chief couplings are given whole. In the model, parallel spins lie 91 meV per spin above this order, with the structure held.", "In the model this order is stable against every small turn, so no spiral, canting or other order lies lower.", "The response is on a k-mesh of 256 points, with a smearing of 0.05 eV.", "For Cr, Mn, Fe and Ni, r²SCAN's couplings are usually too strong (judging by Alaei et al., arXiv:2504.15764). Classical spins order too low, which partly hides that in the temperature.", "The remaining notes are on the crystal's structure and ground state.", "The crystal lies 45 meV per atom above another structure of this formula, a measured one (COD 9008854) in space group F-43m.", "In its magnetic order, a distortion strains the crystal by up to 0.4%, which is averaged out in the structure that is given.", "Without a U, the gap in r²SCAN of a compound with moments on an open d shell can be several times too narrow."]}, "run_times": {"this_property": ["r²SCAN single point (4 atoms, 242 k-points, spin-polarised, light settings): 3 s on 4 vCPUs (AMD EPYC).", "r²SCAN single point with exchange couplings (4 atoms, 256 k-points, spin-polarised): 99 s on 4 vCPUs (Intel Xeon).", "UppASD, classical Heisenberg Monte Carlo temperature scan with the model's ground state and spin waves (2 spins and 320 couplings per cell, supercells of some thousands of spins): 2.9 min on 2 vCPUs (AMD EPYC).", "Together these used 13 vCPU-minutes."]}}